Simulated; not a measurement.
{"formula": "YPt4In4", "space_group": "P6_3/mmc", "property": "vacancy", "of": {"defect": "Y vacancy", "ends_as": "In on Y's site, 4.9 Å from a vacancy of In", "charge": 0}, "method": {"name": "r²SCAN supercell, relaxed in a fixed cell", "program": "dft", "known_error": "In 25 pure metals the vacancy's energy was 0.3 eV from the measured one on average and up to 1.1 eV off; no alloy or metallic compound was checked, and of magnetic compounds only two oxides, whose O vacancies were 0.3 and 0.9 eV too high."}, "notes": ["It is in a supercell of 72 atoms that repeats every 9.1 Å.", "In the compound the chemical potential of Y is at most its element's, and wherever it is lower, the vacancy costs less by as much.", "The values leave out spin–orbit coupling."], "caution": "Some of these results are doubtful; see the notes after them.", "structure": {"cell": {"a": 4.567, "c": 20.069}, "sites": [["Y", "2c", "1/3", "2/3", 0.25], ["Pt", "4f", "1/3", "2/3", 0.0946], ["Pt", "4f", "1/3", "2/3", 0.6799], ["In", "4e", 0, 0, 0.1414], ["In", "4f", "1/3", "2/3", 0.5417]], "relaxed_in": "r²SCAN", "starting_structure": "a calculated one from the Materials Cloud three-dimensional crystals database, as copied in the data set Massive Atomic Diversity"}, "values": {"formation_energy_with_its_atom_put_in_its_element_eV": 4.52, "the_same_with_no_atom_moved_eV": 5.23, "element_as": "hcp Y (space group P6_3/mmc, ferromagnetic in r²SCAN, unlike the real metal; the moments lower that metal by about 40 meV per Y atom)", "change_of_net_moment_muB": 0.0}, "ground_state": {"method": "r²SCAN", "program": "dft", "energy_above_hull_meV_per_atom": 0, "magnetic_order": "none"}, "notes_on_the_results": {"notes": ["The energy with no atom moved is rough, since it adds the gain by relaxing as found on the relaxation's coarser k-points.", "Relaxing moves the nearest atoms: 8 Pt by up to 0.13 Å inwards; 6 In by between 0.03 Å inwards and 0.11 Å outwards. One In atom moves into the empty site and leaves its own, so the defect is an antisite, 4.9 Å from a vacancy of In. The distances that shorten by 0.4 Å or more, to under 3.6 Å, are 2 In–Pt from 7.22 to 2.92 Å, 1 In–Pt from 5.59 to 2.97 Å, 2 In–Pt from 5.34 to 2.99 Å, 1 In–Pt from 7.76 to 3.10 Å, 1 In–In from 5.64 to 3.40 Å, 2 In–In from 6.89 to 3.43 Å and 1 more, which may include new bonds.", "A learned potential (PET-OMat) gave DFT its first guess. It also pushed the atoms around this vacancy to look for other minima, and the lowest that it reached in that way led DFT to a higher form. The potential also relaxed nearby atoms of other elements into the empty site. Only its lowest result was a further starting structure for DFT, with one In moved in from 4.9 Å away, though the nearest In lies at 3.4 Å. That led to the lowest form. A form with the site still empty could persist behind a barrier, which wasn't calculated. Such a search can miss a still lower form. Also relaxed: the same site from its first guess, 0.41 eV higher (its largest move is In's 0.14 Å); the same site from a pushed guess, 1.01 eV higher (its largest move is Pt's 2.55 Å and its shortest new contact is Pt–Pt at 3.11 Å). Part of that comparison is only on the relaxation's coarser k-points."]}, "run_times": {"this_property": ["The learned potential PET-OMat, relaxations of a supercell with a vacancy (71 atoms, 1 defect position): 52 s on 16 vCPUs (AMD EPYC).", "r²SCAN relaxation in a fixed cell, 2 runs (71 atoms, 18 k-points, 5 steps): 65 s to 1.9 min each on 16 vCPUs (AMD EPYC).", "r²SCAN single point, 7 runs: from 14 s (18 atoms, 588 k-points) to 2.4 min (71 atoms, 18 k-points, spin-polarised) on 16 vCPUs (AMD EPYC), summing to 10 min.", "r²SCAN single point (18 atoms, 72 k-points): 17 s on 4 vCPUs (AMD EPYC).", "r²SCAN relaxation in a fixed cell, 2 runs (18 k-points): 4.5 min (71 atoms, 5 steps) and 7.7 min (72 atoms, 4 steps) on 16 vCPUs (Intel Xeon).", "r²SCAN single point, 2 runs (71 atoms): 5.2 min (147 k-points) and 6.2 min (18 k-points, spin-polarised) on 16 vCPUs (Intel Xeon).", "r²SCAN single point (71 atoms, 18 k-points, spin-polarised): 22 min on 4 vCPUs (Intel Xeon).", "Together these used 12 vCPU-hours.", "Its runs, timed or not, include those on the perfect crystal, but not any shared ones behind its element's energy.", "Besides those, the learned potential PET-OMat, relaxations with an atom of another element moved into the empty site: 12 min on 16 vCPUs (AMD EPYC), for 64 vacancies at once."]}}